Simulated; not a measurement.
{"step": "cyclo[C(CC)CCC(CH3)(O)CHCH]* → CH3C(O)CHCHC(CC)CC*", "face": "Ru(10-11)", "about": "Part of a network of reactions for the thermal atomic layer deposition of Ru on itself. The slab was cut from the crystal at rev-vdW-DF2's lattice (a = 2.711, c = 4.276 Å), and is 6.5 Å thick, with its lowest 50% of atoms held. In rev-vdW-DF2 its surface energy is 10% above that of the lowest face that was tried, (0001). In rev-vdW-DF2's tests of this slab with Cl, CO and an adatom, a finer k-mesh than the energies' moved an energy of adsorption by up to 0.02 eV (1.0%), a wider cell (where the site was the same) by 0.008 eV (0.4%), and more held layers by 0.09 eV (4.8%), where the percentages are of those energies' mean size.", "method": "Plane-wave PAW DFT in our DFT code. rev-vdW-DF2 made the structures and vibrations, from starts that learned potentials proposed, and r²SCAN+rVV10, optB88-vdW and RPBE are single points on those structures. optB88-vdW is close kin to rev-vdW-DF2, so their agreement shows little, and RPBE has no dispersion, so it binds large fragments too weakly. A star marks what is adsorbed. Each fragment is alone in its cell on a clean face, where a film that grows is crowded and rough. Energies are electronic, with no zero-point energy unless they say so. The slab is Ru96, with its lowest 48 atoms held, in a cell of 1.59 nm² by 25 Å, with a dipole correction. Its k-mesh is 2×2 shifted for structures and 2×2 shifted for energies, which are extrapolated from a Gaussian smearing of 0.2 eV. Each energy had a search for lower electronic states. rev-vdW-DF2's also tested for a magnet, and the other methods have spin only where it found one. Wavenumbers are with the slab held still, so by the reduced mass the stretch of a bond to one of its atoms is too low, by up to about half where that atom is much the lighter. Reactants and products are each at their lowest found, and apart, from runs that aren't among those timed here. Atoms count as bonded within 1.22 times the sum of their covalent radii plus 0.1 Å, and hollows of different stacking aren't told apart.", "search": "The learned potential PET-MAD began 18 scans and 40 guesses with the bonds half made, and refined the lowest, which it also tried at 24 other places. Another learned potential climbed from 32 copies of the lowest tops. DFT tried 4 of the lowest paths, and a lower one may exist. Moves between sites and conformers are taken to be faster than the step. One calculator jumped between all these structures, which is the likely cause of any warning on its trajectory's energy.", "known_errors": ["Against 15 barriers of small molecules on Ru, Rh, Ir and NiAl, derived from measurements (three are those of functionals that match molecular beams, one of them RPBE), the mean absolute error was 0.41 eV (46% of the mean size) in rev-vdW-DF2, 0.50 (55%) in r²SCAN+rVV10, 0.35 (39%) in optB88-vdW and 0.16 (18%) in RPBE. On average rev-vdW-DF2 put the 7 from the gas 0.56 eV (77%) too low, the 5 splittings on the surface 0.29 eV (31%) too low and the 3 recombinations 0.28 eV (22%) too high. In rev-vdW-DF2, 29 differences between them of over 0.2 eV (0.87 on average) were 58% off, and 86% had the right sign. So rev-vdW-DF2 missed our pass mark (0.2 eV and 25%, with differences under 50% off and 85% right in sign). RPBE met it. Trends between faces are barely tested. No measured case had a halogen, a precursor or a large ligand, or was on Mo or a silicide.", "A random 162 steps were searched again on PET-MAD alone, about three times as hard and from another seed. In rev-vdW-DF2 its top was over 0.1 eV lower (about 14% of a typical barrier) in 24, and that much higher in 11. Only 10 of the lower ones were converged saddles that lead to the products, and those were at most 0.5 eV lower.", "As a test of the program alone, VASP made r²SCAN+rVV10 single points on the same structures for 1099 steps of smaller fragments without spin. Its barriers differed from our DFT code's by a mean 0.004 eV (0.6% of their mean size), and by at most 0.03."], "outcome": "The top is a saddle that was converged on DFT's forces, with a negative curvature along its mode. DFT relaxations from its two sides gave the structures before and after it. Those could stop at 0.05 eV/Å, so either may be a shelf and no true minimum.", "top_above_the_reactants_eV": {"rev-vdW-DF2": 0.82, "r²SCAN+rVV10": 0.81, "optB88-vdW": 0.84, "RPBE": 0.92, "range": "0.11 eV, 13% of their mean size (0.03 eV without RPBE)"}, "reaction_energy_eV": {"rev-vdW-DF2": -0.29, "r²SCAN+rVV10": -0.42, "optB88-vdW": -0.19, "RPBE": -0.25, "range": "0.23 eV, 80% of their mean size (0.23 eV without RPBE)", "signs": "agree"}, "rates": {"about": "By transition-state theory, at kT/h over the highest in free energy of the top and the two sides, with no tunnelling, diffusion or count of equivalent paths. Where two fragments meet, a constant is per site, and is to be multiplied by both coverages. The adsorbate's atoms vibrate harmonically on a rigid slab, with imaginary modes and those under 50 cm⁻¹ raised to that, which understates the entropy of what is loosely bound.", "°C": [200, 300, 400], "forward": {"rev-vdW-DF2_zero_point_change_to_the_top_eV": -0.04, "rev-vdW-DF2_prefactor_over_the_top_at_300_°C_per_s": "1.3e+13", "log10_rate_constant_per_s": {"rev-vdW-DF2": [4.8, 6.3, 7.4], "r²SCAN+rVV10": [4.9, 6.4, 7.4], "optB88-vdW": [4.5, 6.1, 7.2], "RPBE": [3.7, 5.4, 6.6], "range": [1.2, 1.0, 0.8], "range_without_RPBE": [0.4, 0.3, 0.2]}}, "backward": {"rev-vdW-DF2_zero_point_change_to_the_top_eV": 0.02, "rev-vdW-DF2_prefactor_over_the_top_at_300_°C_per_s": "1.9e+12", "log10_rate_constant_per_s": {"rev-vdW-DF2": [0.2, 2.3, 3.8], "r²SCAN+rVV10": [-1.0, 1.3, 2.9], "optB88-vdW": [1.1, 3.0, 4.4], "RPBE": [-0.4, 1.8, 3.3], "range": [2.1, 1.7, 1.5], "range_without_RPBE": [2.1, 1.7, 1.5]}}}, "in_rev-vdW-DF2": {"apart": {"cyclo[C(CC)CCC(CH3)(O)CHCH]*": "C to 4 Ru; C to 2 Ru (×3); C to 1 Ru (×3); O to 2 Ru", "CH3C(O)CHCHC(CC)CC*": "C to 4 Ru (×2); C to 2 Ru (×2); C to 1 Ru (×4); O to 2 Ru"}, "along_the_path": {"before": {"eV_against_the_top_on_the_structures_mesh": -0.68, "parting_C5–C6_Å": 1.53, "bonded": "C to 3 Ru; C to 2 Ru (×3); C to 1 Ru (×3); O to 3 Ru"}, "top": {"eV_against_the_top_on_the_structures_mesh": 0.0, "parting_C5–C6_Å": 2.05, "bonded": "C to 3 Ru; C to 2 Ru (×3); C to 1 Ru (×4); O to 2 Ru"}, "after": {"eV_against_the_top_on_the_structures_mesh": -0.33, "parting_C5–C6_Å": 2.71, "bonded": "C to 3 Ru (×2); C to 2 Ru (×2); C to 1 Ru (×4); O to 1 Ru"}}, "at_the_top": {"bonds_to_the_slab_Å": {"C1–Ru(s)": [1.94, 2.12, 2.21], "C2–Ru(s)": [2.12, 2.26], "C3–Ru(s)": [2.14], "C4–Ru(s)": [2.09, 2.23], "C5–Ru(s)": [1.98, 2.02], "C6–Ru(s)": [2.43], "O11–Ru(s)": [2.08, 2.38], "C12–Ru(s)": [2.2], "C14–Ru(s)": [2.31]}, "own_bonds_Å": {"C1–C2": 1.4, "C2–C3": 1.46, "C3–C4": 1.46, "C4–C5": 1.39, "C6–C7": 1.52, "C6–O11": 1.39, "C6–C12": 1.51, "C3–C14": 1.47, "C12–C14": 1.43}, "bader_charge_e": -1.9, "bader_charges_e": {"C1": -0.47, "C2": -0.27, "C3": -0.06, "C4": -0.24, "C5": -0.36, "C6": 0.47, "C7": 0.04, "O11": -0.99, "C12": -0.12, "C14": -0.1}, "work_function_eV": {"clean": 5.2, "with_it": 4.76}, "d_band_centre_of_the_bonded_atoms_when_clean_eV": -1.37, "largest_move_of_a_slab_atom_Å": 0.22, "wavenumbers_cm-1": "267i 119 151 202 247 261 271 292 310 339 370 394 427 441 449 494 514 545 596 624 634 720 759 771 815 882 905 1006 1040 1074 1113 1151 1202 1273 1321 1343 1349 1386 1416 1422 2922 2996 3007 3046 3052", "structure_Å": "C1 0.00 0.00 1.00; C2 0.82 -1.04 1.45; C3 0.12 -2.26 1.83; C4 -1.28 -2.13 1.45; C5 -2.21 -3.14 1.24; C6 -1.52 -4.88 2.09; C7 -2.26 -4.58 3.38; H8 -1.98 -5.37 4.10; H9 -3.34 -4.62 3.22; H10 -1.98 -3.60 3.80; O11 -1.93 -6.13 1.62; C12 -0.02 -4.78 2.15; H13 0.43 -5.62 2.69; C14 0.73 -3.56 2.15; H15 1.69 -3.54 2.66; Ru(s) 1.87 -0.15 -0.16; Ru(s) -0.19 1.67 0.04; Ru(s) -1.89 -0.56 0.21; Ru(s) 0.09 -2.25 -0.30; Ru(s) -1.65 -4.34 -0.28; Ru(s) -3.76 -2.69 0.09; Ru(s) -3.38 -6.42 -0.24; Ru(s) -0.81 -6.83 0.01; Ru(s) 0.96 -4.73 0.17"}}, "run_times": ["a search for a fragment's poses with the learned potential PET-MAD (111 atoms): 644 s on 16 vCPUs (AMD EPYC).", "a search for a step's saddles with the learned potential PET-MAD (111 atoms): 828 s on 16 vCPUs (Intel Xeon).", "rev-vdW-DF2 search for a saddle and its ends in our DFT code, with the learned potential PET-MAD choosing the steps, 2 runs (111 atoms): 1,310 to 4,442 s each on 16 vCPUs (Intel Xeon).", "rev-vdW-DF2 relaxation of a slab in our DFT code (96 atoms): 107 s on 16 vCPUs (Intel Xeon).", "rev-vdW-DF2 single point on a slab in our DFT code, with a search for lower electronic states, 3 runs (96 to 111 atoms): 45 to 1,093 s each on 16 vCPUs (AMD EPYC, Intel Xeon).", "r²SCAN+rVV10 single point on a slab in our DFT code, with a search for lower electronic states, 2 runs (96 to 111 atoms): 422 to 1,018 s each on 16 vCPUs (Intel Xeon).", "optB88-vdW single point on a slab in our DFT code, with a search for lower electronic states, 2 runs (96 to 111 atoms): 58 to 136 s each on 16 vCPUs (AMD EPYC).", "RPBE single point on a slab in our DFT code, with a search for lower electronic states, 2 runs (96 to 111 atoms): 39 to 96 s each on 16 vCPUs (AMD EPYC, Intel Xeon).", "searches for saddles and their ends with a learned potential, and not DFT (111 atoms): 20 s on one shared H100.", "rev-vdW-DF2 force constants of an adsorbate by finite differences in our DFT code, 3 runs (111 atoms): 1,568 to 2,064 s each on 16 vCPUs (AMD EPYC, Intel Xeon)."]}